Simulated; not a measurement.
{"formula": "SiC", "space_group": "P6_3mc", "property": "Pockels effect", "method": {"name": "r²SCAN perturbation theory for χ⁽²⁾, the Raman tensors, the Born charges and the vibrations at Γ, in a clamped cell at 0 K and at low optical frequency", "program": "The DFT code for χ⁽²⁾, the Raman tensors and the refractive indices, 0.2.0 for the vibrations, the Born charges and the clamped permittivity, and 0.2.0 for the crystal's structure, with our own scripts for combining those by Veithen, Gonze and Ghosez's formula", "known_error": "In our tests on ten bulk crystals with gaps over 1.5 eV in r²SCAN, a main entry was typically 16% from the measured one and 0.6 to 1.3 times it, but three or four times off against films of AlN and GaN, and other entries were rougher."}, "notes": ["r is in Voigt's notation, with x along a and z along c. Symmetry gives the entries that aren't listed, and all change sign in the inverted crystal.", "Each largest value is over all polarisations of the light and directions of the field. The field's sense, which isn't given, is the one that makes r positive, and its parts' signs follow that.", "A field E changes the refractive index n by −n³rE/2.", "The remaining notes are on the crystal's structure and ground state.", "The gap in r²SCAN is typically 20 to 30% too narrow, by our tests."], "caution": "The crystal's structure or ground state is in some doubt; see the notes after the results.", "structure": {"cell": {"a": 3.079, "c": 15.106}, "sites": [["Si", "2a", 0, 0, 0], ["Si", "2b", "1/3", "2/3", 0.1668], ["Si", "2b", "1/3", "2/3", 0.8333], ["C", "2a", 0, 0, 0.3746], ["C", "2b", "1/3", "2/3", 0.0418], ["C", "2b", "1/3", "2/3", 0.7083]], "relaxed_in": "r²SCAN", "starting_structure": "a measured one from the Crystallography Open Database"}, "values": {"largest_r_pm_per_V": 0.3, "largest_n3r_pm_per_V": 5.05, "largest_n3r_over_the_permittivity_along_the_field_pm_per_V": 0.52, "of_the_largest_r": {"light_polarised": "at θ = 90° from z, at any φ", "field": "along c", "electrons_part_pm_per_V": 0.55, "ions_part_pm_per_V": -0.25, "clamped_permittivity_along_the_field": 10.2, "vibrations_that_give_most": [{"frequency_cm-1": 790, "part_pm_per_V": -0.25, "kinetic_energy": "70% on C and 30% on Si"}]}, "of_the_largest_n3r": {"light_polarised": "at θ = 50° from z, at any φ", "field": "at θ = 78° from z and at the light's φ", "refractive_index": 2.578, "r_pm_per_V": 0.29, "electrons_part_pm_per_V": 0.5, "ions_part_pm_per_V": -0.21, "vibrations_that_give_most": [{"frequency_cm-1": 800, "part_pm_per_V": -0.23, "kinetic_energy": "70% on C and 30% on Si"}]}, "of_the_largest_n3r_over_the_permittivity": {"light_polarised": "at θ = 46° from z, at any φ", "field": "at θ = 90° from z and at the light's φ", "refractive_index": 2.581, "r_pm_per_V": 0.29, "electrons_part_pm_per_V": 0.53, "ions_part_pm_per_V": -0.24, "clamped_permittivity_along_the_field": 9.78, "vibrations_that_give_most": [{"frequency_cm-1": 800, "part_pm_per_V": -0.24, "kinetic_energy": "70% on C and 30% on Si"}]}, "r_pm_per_V": {"r13": -0.3, "r51": -0.29, "r33": 0.28}, "electrons_parts_pm_per_V": {"r13": -0.55, "r51": -0.53, "r33": 0.95}, "ions_parts_pm_per_V": {"r13": 0.25, "r51": 0.24, "r33": -0.67}, "refractive_indices_for_light_polarised": {"across c": 2.562, "along c": 2.601}}, "measured": ["Measured: refractive index 2.65 (6-layer polytype, at 589.3 nm, in the basal plane).", "Measured: refractive index 2.69 (6H, at 589 nm, along c).", "Measured: refractive index 2.648 (6H, at 589.5 nm, in the basal plane, 300 K).", "Measured: refractive index 2.68 (6H, at 620 nm, along c, 293 K)."], "ground_state": {"method": "r²SCAN", "program": "dft", "energy_above_hull_meV_per_atom": 0, "magnetic_order": "none"}, "notes_on_the_results": {"notes": ["The electrons' response keeps r²SCAN's own gap, which is about 2.7 eV on its k-mesh, though a mesh can miss the band edges. The cell is clamped, as above its acoustic resonances, so the part that a piezoelectric strain adds is left out.", "The structure was relaxed with older ones, and in this build has forces of up to 0.02 eV/Å. The vibrations and the Born charges have the older ones too.", "The remaining notes are on the crystal's structure and ground state.", "One structure of this formula that might lie lower, SiC (a second form in space group R3m, with 98 atoms in its primitive cell), went uncalculated, so the energy above the hull may be too low."]}, "run_times": {"this_property": ["r²SCAN DFPT Γ-point phonons, permittivity and Born charges with their ground state (12 atoms, 128 k-points, 128-point k-mesh for the field's response in a reduced basis): 68 s on 16 vCPUs (Intel Xeon).", "r²SCAN DFPT Raman tensors and χ⁽²⁾ with their ground state (12 atoms, 25 k-points, further k-points of its own for the field's response): 2.2 min on 16 vCPUs (Intel Xeon).", "Together these used 53 vCPU-minutes."]}}